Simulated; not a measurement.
{"formula": "Cs2Ag2TiS4", "space_group": "P4_2/mcm", "property": "a calculation that gave no result", "of": "the paramagnet's gap, local moments and mass enhancement, from its d electrons' repulsion", "method": {"name": "DFT+DMFT, starting from the crystal as relaxed in r²SCAN+rVV10", "program": "Quantum ESPRESSO 7.5", "settings": {"double_counting": "fixed", "bands": "pbesol", "kelvin": 600, "anion_u": true}, "in_general": "Dynamical mean-field theory solves open d shells' density–density repulsion by quantum Monte Carlo, without magnetic order, spin–orbit coupling or correlations between atoms. It starts from DFT, with a fixed U lowering anions' p levels. U is from linear response (±0.5 eV), and J 70% of the atom's. Gaps are mostly within 1 eV of measurement (Fe₂O₃'s is nearly doubled), γ within about threefold. Some Mott insulators stay metallic. This calculation starts from PBEsol's bands. In our tests its gaps on r²SCAN's and PBEsol's bands differed by up to about 0.8 eV, either way. On r²SCAN's its γ was lower in 9 of 10 metals, typically by 15%, and so further below measurement in 8. On r²SCAN's bands over a third of the high-spin oxides of Mn, Fe and Co didn't settle, and so got no values. On PBEsol's, the fluoride MnF₂'s gap is 2 to 4 eV too narrow. Quantum ESPRESSO gives the bands and U. TRIQS gives the orbitals and lattice sums, and w2dynamics the Monte Carlo, which TRIQS repeats. Our own scripts run the loop, fit the self-energy, and derive gaps, masses and γ."}, "notes": ["Its times may leave out other runs that it had begun."], "structure": {"cell": {"a": 6.005, "c": 13.597}, "sites": [["Cs", "4i", 0.2714, 0.2714, 0], ["Ag", "4e", 0, 0.5, 0.25], ["Ti", "2b", 0, 0, 0.25], ["S", "8o", 0.2158, 0.2158, 0.3513]], "relaxed_in": "r²SCAN+rVV10", "starting_structure": "a measured one from the Crystallography Open Database"}, "notes_on_the_results": {"notes": ["In PBEsol without spin, the d shells of Ag and Ti have under 0.25 states in the nearest 1.5 eV of the filled bands or of the empty ones. That is this method's cut-off, so it finds no open shell to correlate."]}, "run_times": {"this_calculation": ["Quantum ESPRESSO, PBEsol ground state with its orbital projections (18 atoms): 34 s on 16 vCPUs (AMD EPYC)."]}}